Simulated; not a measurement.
{"title": "Infrared bands before and after a step. Co-reactant's ligand exchange, on α-cristobalite SiO₂(101) with 4.9 single silanols per nm²: first MoOCl₄ binds at O–H and loses Cl as HCl; and in this step NH₃ replaces the grafted group's Cl with NH₂, releasing HCl", "sort": "co-reactant's ligand exchange", "process": "Steps of this sort occur in a co-reactant's half-cycle of atomic layer deposition. These molecules and this surface are one of many combinations that were calculated for comparison, and need not be a working process.", "equation": "O–MoOCl₃* + NH₃ → O–MoOCl₂(NH₂)* + HCl", "notation": "A star marks what is bound to the surface. The atoms before a grafted atom count the surface's hydrogens that its ligands have taken, and it may be bonded to more.", "surface": "α-cristobalite SiO₂(101) with 4.9 single silanols per nm², carrying the product of O–H* + MoOCl₄ → O–MoOCl₃* + HCl. Its Mo atom is bonded to one O of the face's own", "molecules": ["MoOCl₄, tetrachlorooxomolybdenum", "NH₃, ammonia", "HCl, hydrogen chloride"], "series": [{"series": "on α-cristobalite SiO₂(101) with 4.9 single silanols per nm²: first MOCl₄ binds at O–H and loses Cl as HCl; and in this step NH₃ replaces the grafted group's Cl with NH₂, releasing HCl", "what_changes": "the central atom M", "here": "Mo"}, {"series": "on α-cristobalite SiO₂(101) with 4.9 single silanols per nm²: first a precursor of Mo binds at O–H and loses Cl as HCl; and in this step NH₃ replaces the grafted group's Cl with NH₂, releasing HCl", "what_changes": "the rest of the precursor", "here": "MoOCl₄"}, {"series": "on α-cristobalite SiO₂(101) with 4.9 single silanols per nm²: first MoOCl₄ binds at O–H and loses Cl as HCl; and in this step HY replaces the grafted group's Cl with Y, releasing HCl", "what_changes": "the molecule HY", "here": "NH₃"}], "method": {"structures": "The slab was cut from the bulk crystal, with two sheets of tetrahedra. Its lowest layers are held at the bulk's places, and their cut bonds are capped with H. Its top was annealed with the learned potential PET-MAD-S 1.6, and r²SCAN+rVV10 then chose among several forms. The cell has r²SCAN+rVV10's own lattice constants. A learned potential (or in a few steps a rule) proposed the step's product, and r²SCAN+rVV10 in our DFT code relaxed it and the surface before the step. Lower forms may exist. The periodic cell is 12.86 by 12.86 Å at 99°, with about 10 Å of vacuum along z. For this record each method relaxed all but the 40 held atoms again, in that same cell, by our quasi-Newton optimiser on VASP's forces, to 0.015 eV/Å unless a doubt says otherwise.", "dft": "Plane-wave PAW DFT in VASP 6.6.1, with a cutoff of 520 eV, the Γ point alone, Gaussian smearing of 0.01 eV, a dipole correction, and no spin unless a note says so. A value is r²SCAN+rVV10's unless it names another method.", "vibrations": "Each method's force constants are from central differences of its forces, at ±0.03 Å, or ±0.015 Å for an H on C, N, O, F or another H. Only the atoms whose positions are listed move: the added and the reacting groups, some other groups whose bond to H the step stretches, shortens or turns, and some of the atoms that hold them. The others are held in place, and atoms that a translation of the slab relates share their constants.", "bands": "A band gathers nearby modes with one assignment, and gives their summed intensity and their mean wavenumber, weighted by the intensities of r²SCAN+rVV10's modes. Another method's modes, and those with every moving H replaced by D, are matched by overlap, and left out where that is poor. Modes under 300 cm⁻¹ aren't given, nor the slab's own, nor most that are dark because like groups move out of phase. A band's coupling is the kinetic energy that the held neighbours would have as free masses, as a share of its own. It's stated from 4%, where the band is less sure, and the band is left out from 8%, or from 30% for a ligand's own motion. Some that are given still lie among the slab's own phonons, and would mix with them.", "assignments": "Our code makes the assignments, by each bond's share of the potential energy and the bends' kinetic energies. Shares are rough for bends, and for bonds in a ring or a bridge, so a name with a share under half is unsure too. “On” lists a group's bonded neighbours, and a dash says nothing of a bond's order. Symmetric and antisymmetric compare a bridge's bonds to like atoms, and otherwise the like bonds of the atom that is named first. A skeletal bend changes the directions of the named atom's bonds to heavy atoms. Its share is scaled down above 1100 cm⁻¹, where such motion is mostly recoil. A group is called hydrogen-bonded if its H points towards a C, N, O or F within 2.2 Å, and weakly so within 2.6 Å. Those limits are 2.3 and 2.9 Å for a heavier chalcogen or halogen, and 1.8 and 2.05 Å for a hydride. A force constant is the Cartesian one between the bond's two atoms, along the bond, and not a valence one.", "intensities": "An intensity is the usual double-harmonic one, per mole of cells, for only the named directions of the field. The normal one is from the slope of the whole cell's dipole, so it includes the slab's screening, and is that for a field in the vacuum. That slope is found from the forces in fields of ±0.1 V/Å in PBEsol, and otherwise from the displacements. The in-plane one sums both directions, from PBEsol's Born charges by perturbation theory, with no dipole correction. These are rough on so few k-points, and what their sum misses zero by is taken off the slab's own heavy atoms. ", "anharmonicity": "“With anharmonicity” is an estimate for stretches of H, which takes each bond as a Morse oscillator whose exponent is from DFT's forces at ±0.06 Å, with one exponent for all of a carbon's H. It's rough for hydrogen-bonded groups."}, "known_errors": ["Against 27 measured bands of groups on oxides and nitrides, mostly as powders or films, r²SCAN+rVV10's wavenumbers (with anharmonicity for stretches of H, and otherwise harmonic) are a median 1.5% off, or 27 cm⁻¹, with 11 too high. 25 are within 6%, and the worst is 9% off. Of 24 differences of 20 cm⁻¹ or more between like bands, 19 have the right sign, and their median error is 60%. 2 more measured bands couldn't be matched with a calculated one. 1 hadn't finished, and couldn't turn the verdict. That missed our marks, which were a median of 2.5%, nine in ten within 6%, four signs in five, and differences to 50%.", "Intensities weren't checked on surfaces. In 21 measured bands of 8 small gases, r²SCAN+rVV10's are a median 18% off, and lie between 0.7 and 1.6 times the measured ones, which are themselves unsure by 10 to 20%.", "The former's intensities of over 10 km/mol changed by a median of under 1% (at most 87%).", "The former's intensities of over 10 km/mol changed by a median 3% (at most 25%).", "Wavenumbers are unscaled, and are for this one structure at rest, with its periodic images moving in phase. Overtones, Fermi resonances, line widths, temperature, other conformers and sites, and coupling to groups that are held are all left out."], "before_the_step": {"moving_atoms": "MoSi₇H₆O₈Cl₃", "modes_given": "20 of 75", "bands": [{"assignment": "O–H stretch of OH on Si", "at": "O107", "modes": 1, "harmonic_per_cm": {"r²SCAN+rVV10": 3810, "rev-vdW-DF2": 3677, "PBEsol": 3702}, "with_anharmonicity_per_cm": 3624, "harmonic_with_D_per_cm": 2775, "bond_Å": {"r²SCAN+rVV10": 0.962, "rev-vdW-DF2": 0.973, "PBEsol": 0.973}, "force_constant_eV_per_Å2": 49.7}, {"assignment": "O–H stretch of weakly hydrogen-bonded OH on Si", "at": "O97 O98 O99 O105", "modes": 4, "harmonic_per_cm": {"r²SCAN+rVV10": 3749, "rev-vdW-DF2": 3615, "PBEsol": 3593}, "range_per_cm": [3729, 3792], "by_field_per_cm": {"normal": 3777, "in_plane": 3746}, "with_anharmonicity_per_cm": 3555, "harmonic_with_D_per_cm": 2731, "bond_Å": {"r²SCAN+rVV10": 0.964, "rev-vdW-DF2": 0.975, "PBEsol": 0.977}, "force_constant_eV_per_Å2": 48.6, "hydrogen_bond": "2.53 Å from H to Cl or O"}, {"assignment": "O–H stretch of hydrogen-bonded OH on Si", "at": "O100", "modes": 1, "harmonic_per_cm": {"r²SCAN+rVV10": 3672, "rev-vdW-DF2": 3521, "PBEsol": 3431}, "with_anharmonicity_per_cm": 3460, "harmonic_with_D_per_cm": 2674, "bond_Å": {"r²SCAN+rVV10": 0.967, "rev-vdW-DF2": 0.979, "PBEsol": 0.985}, "force_constant_eV_per_Å2": 46.2, "hydrogen_bond": "2.28 Å from H to Cl"}, {"assignment": "Mo–O stretch of O on Mo", "at": "O113", "modes": 1, "harmonic_per_cm": {"r²SCAN+rVV10": 1057, "rev-vdW-DF2": 1019, "PBEsol": 1038}, "harmonic_with_D_per_cm": 1057, "bond_Å": {"r²SCAN+rVV10": 1.652, "rev-vdW-DF2": 1.666, "PBEsol": 1.658}, "force_constant_eV_per_Å2": 55.6}, {"assignment": "Si–O stretch of OH on Si", "at": "O97 O98 O99 O105 O107", "share_percent": 56, "mixed_with": "motion of the slab's own bonds (18%); bend of OH on Si (11%)", "modes": 6, "harmonic_per_cm": {"r²SCAN+rVV10": 973, "rev-vdW-DF2": 946, "PBEsol": 957}, "range_per_cm": [938, 989], "by_field_per_cm": {"normal": 978, "in_plane": 964}, "harmonic_with_D_per_cm": 954, "bond_Å": {"r²SCAN+rVV10": 1.622, "rev-vdW-DF2": 1.635, "PBEsol": 1.63}, "force_constant_eV_per_Å2": 27.7}, {"assignment": "bend of OH on Si", "at": "O100", "share_percent": 40, "mixed_with": "Si–O stretch of OH on Si (34%); motion of the slab's own bonds (20%)", "modes": 1, "harmonic_per_cm": {"r²SCAN+rVV10": 949, "rev-vdW-DF2": 933, "PBEsol": 942}}, {"assignment": "bend of OH on Si", "at": "O97 O99 O105 O107", "share_percent": 61, "mixed_with": "Si–O stretch of OH on Si (22%); motion of the slab's own bonds (15%)", "modes": 4, "harmonic_per_cm": {"r²SCAN+rVV10": 888, "rev-vdW-DF2": 872, "PBEsol": 876}, "range_per_cm": [865, 906], "by_field_per_cm": {"normal": 902, "in_plane": 881}}, {"assignment": "Si–O stretch of OH on Si", "at": "O98 O100", "share_percent": 47, "mixed_with": "bend of OH on Si (32%); motion of the slab's own bonds (20%)", "coupling_percent": 4, "modes": 2, "harmonic_per_cm": {"r²SCAN+rVV10": 888, "rev-vdW-DF2": 863, "PBEsol": 863}, "range_per_cm": [881, 900], "by_field_per_cm": {"normal": 893, "in_plane": 888}, "bond_Å": {"r²SCAN+rVV10": 1.632, "rev-vdW-DF2": 1.645, "PBEsol": 1.642}, "force_constant_eV_per_Å2": 25.7}], "strongest_left_out_for_their_coupling": ["torsion of OH on Si", "Mo–Cl stretch of Cl on Mo", "skeletal bend at Mo on three Cl and two O", "Mo–O stretch of O on Mo and Si"]}, "after_the_step": {"moving_atoms": "MoSi₇NH₈O₈Cl₂", "modes_given": "28 of 81", "bands": [{"assignment": "O–H stretch of weakly hydrogen-bonded OH on Si", "at": "O107", "modes": 1, "harmonic_per_cm": {"r²SCAN+rVV10": 3784, "rev-vdW-DF2": 3639, "PBEsol": 3605}, "with_anharmonicity_per_cm": 3594, "harmonic_with_D_per_cm": 2756, "bond_Å": {"r²SCAN+rVV10": 0.964, "rev-vdW-DF2": 0.975, "PBEsol": 0.978}, "force_constant_eV_per_Å2": 49.1, "hydrogen_bond": "2.60 Å from H to O"}, {"assignment": "O–H stretch of weakly hydrogen-bonded OH on Si", "at": "O97 O98 O99 O105", "modes": 4, "harmonic_per_cm": {"r²SCAN+rVV10": 3700, "rev-vdW-DF2": 3551, "PBEsol": 3495}, "range_per_cm": [3665, 3733], "by_field_per_cm": {"normal": 3670, "in_plane": 3703}, "with_anharmonicity_per_cm": 3502, "harmonic_with_D_per_cm": 2695, "bond_Å": {"r²SCAN+rVV10": 0.968, "rev-vdW-DF2": 0.98, "PBEsol": 0.984}, "force_constant_eV_per_Å2": 47.1, "hydrogen_bond": "2.35 Å from H to Cl or O"}, {"assignment": "free N–H stretch of hydrogen-bonded NH₂ on Mo", "at": "N117", "modes": 1, "harmonic_per_cm": {"r²SCAN+rVV10": 3539, "rev-vdW-DF2": 3436, "PBEsol": 3455}, "with_anharmonicity_per_cm": 3382, "harmonic_with_D_per_cm": 2599, "normal_intensity_km_per_mol": {"r²SCAN+rVV10": 24, "rev-vdW-DF2": 21, "PBEsol": 22}, "in_plane_intensity_km_per_mol": {"PBEsol": 50}, "bond_Å": {"r²SCAN+rVV10": 1.015, "rev-vdW-DF2": 1.024, "PBEsol": 1.025}, "force_constant_eV_per_Å2": 41.6}, {"assignment": "O–H stretch of hydrogen-bonded OH on Si", "at": "O100", "modes": 1, "harmonic_per_cm": {"r²SCAN+rVV10": 3461, "rev-vdW-DF2": 3319, "PBEsol": 3216}, "with_anharmonicity_per_cm": 3215, "harmonic_with_D_per_cm": 2522, "bond_Å": {"r²SCAN+rVV10": 0.977, "rev-vdW-DF2": 0.99, "PBEsol": 0.997}, "force_constant_eV_per_Å2": 41.1, "hydrogen_bond": "2.09 Å from H to Cl"}, {"assignment": "N–H stretch of hydrogen-bonded NH₂ on Mo", "at": "N117", "modes": 1, "harmonic_per_cm": {"r²SCAN+rVV10": 3276, "rev-vdW-DF2": 3176, "PBEsol": 3119}, "with_anharmonicity_per_cm": 3082, "harmonic_with_D_per_cm": 2381, "normal_intensity_km_per_mol": {"r²SCAN+rVV10": 75, "rev-vdW-DF2": 67, "PBEsol": 69}, "in_plane_intensity_km_per_mol": {"PBEsol": 1800}, "bond_Å": {"r²SCAN+rVV10": 1.026, "rev-vdW-DF2": 1.036, "PBEsol": 1.042}, "force_constant_eV_per_Å2": 36.3, "hydrogen_bond": "1.86 Å from H to O"}, {"assignment": "scissor of NH₂ on Mo", "at": "N117", "modes": 1, "harmonic_per_cm": {"r²SCAN+rVV10": 1524, "rev-vdW-DF2": 1484, "PBEsol": 1462}, "harmonic_with_D_per_cm": 1140, "normal_intensity_km_per_mol": {"r²SCAN+rVV10": 0.0, "rev-vdW-DF2": 0.0, "PBEsol": 0.3}}, {"assignment": "Mo–O stretch of O on Mo", "at": "O113", "modes": 1, "harmonic_per_cm": {"r²SCAN+rVV10": 1065, "rev-vdW-DF2": 1029, "PBEsol": 1047}, "harmonic_with_D_per_cm": 1064, "normal_intensity_km_per_mol": {"r²SCAN+rVV10": 0.3, "rev-vdW-DF2": 0.5, "PBEsol": 0.0}, "bond_Å": {"r²SCAN+rVV10": 1.652, "rev-vdW-DF2": 1.666, "PBEsol": 1.657}, "force_constant_eV_per_Å2": 56.3}, {"assignment": "Si–O stretch of O on Mo and Si", "at": "O106", "share_percent": 48, "mixed_with": "Mo–O stretch of O on Mo and Si (21%)", "modes": 1, "harmonic_per_cm": {"r²SCAN+rVV10": 1013, "rev-vdW-DF2": 988, "PBEsol": 999}, "harmonic_with_D_per_cm": 1006, "bond_Å": {"r²SCAN+rVV10": 1.622, "rev-vdW-DF2": 1.634, "PBEsol": 1.631}, "force_constant_eV_per_Å2": 21.6}, {"assignment": "bend of OH on Si", "at": "O97 O98 O99 O100 O105", "share_percent": 59, "mixed_with": "Si–O stretch of OH on Si (21%); motion of the slab's own bonds (16%)", "modes": 5, "harmonic_per_cm": {"r²SCAN+rVV10": 980, "rev-vdW-DF2": 965, "PBEsol": 981}, "range_per_cm": [953, 998], "by_field_per_cm": {"normal": 992, "in_plane": 978}}, {"assignment": "Si–O stretch of OH on Si", "share_percent": 62, "mixed_with": "bend of OH on Si (17%); motion of the slab's own bonds (17%)", "modes": 7, "harmonic_per_cm": {"r²SCAN+rVV10": 910, "rev-vdW-DF2": 881, "PBEsol": 892}, "range_per_cm": [885, 963], "by_field_per_cm": {"normal": 925, "in_plane": 907}, "harmonic_with_D_per_cm": 915, "bond_Å": {"r²SCAN+rVV10": 1.63, "rev-vdW-DF2": 1.643, "PBEsol": 1.64}, "force_constant_eV_per_Å2": 26.0}, {"assignment": "wag of NH₂ on Mo", "at": "N117", "share_percent": 46, "modes": 1, "harmonic_per_cm": {"r²SCAN+rVV10": 845, "rev-vdW-DF2": 825, "PBEsol": 845}, "normal_intensity_km_per_mol": {"r²SCAN+rVV10": 0.2, "rev-vdW-DF2": 0.1, "PBEsol": 1.6}}, {"assignment": "Mo–N stretch of NH₂ on Mo", "at": "N117", "share_percent": 61, "mixed_with": "motion of the slab's own bonds (29%)", "coupling_percent": 24, "modes": 1, "harmonic_per_cm": {"r²SCAN+rVV10": 722, "rev-vdW-DF2": 699, "PBEsol": 719}, "normal_intensity_km_per_mol": {"r²SCAN+rVV10": 0.0, "rev-vdW-DF2": 0.0, "PBEsol": 0.1}, "bond_Å": {"r²SCAN+rVV10": 1.9, "rev-vdW-DF2": 1.911, "PBEsol": 1.897}, "force_constant_eV_per_Å2": 20.6}, {"assignment": "torsion of NH₂ on Mo", "at": "N117", "share_percent": 49, "mixed_with": "skeletal bend at Mo on two Cl, N and two O (20%); wag of NH₂ on Mo (16%)", "coupling_percent": 11, "modes": 1, "harmonic_per_cm": {"r²SCAN+rVV10": 436, "rev-vdW-DF2": 423, "PBEsol": 440}}, {"assignment": "symmetric Mo–Cl stretch of Cl on Mo", "at": "Cl114 Cl116", "share_percent": 52, "mixed_with": "skeletal bend at Mo on two Cl, N and two O (28%)", "coupling_percent": 23, "modes": 1, "harmonic_per_cm": {"r²SCAN+rVV10": 349, "rev-vdW-DF2": 336, "PBEsol": 344}, "harmonic_with_D_per_cm": 345, "normal_intensity_km_per_mol": {"r²SCAN+rVV10": 0.2, "rev-vdW-DF2": 0.8, "PBEsol": 0.3}, "bond_Å": {"r²SCAN+rVV10": 2.388, "rev-vdW-DF2": 2.393, "PBEsol": 2.381}, "force_constant_eV_per_Å2": 7.0}, {"assignment": "antisymmetric Mo–Cl stretch of Cl on Mo", "at": "Cl114 Cl116", "share_percent": 40, "mixed_with": "skeletal bend at Mo on two Cl, N and two O (39%)", "coupling_percent": 22, "modes": 1, "harmonic_per_cm": {"r²SCAN+rVV10": 309, "rev-vdW-DF2": 297, "PBEsol": 302}, "harmonic_with_D_per_cm": 297, "normal_intensity_km_per_mol": {"r²SCAN+rVV10": 0.1, "rev-vdW-DF2": 0.0, "PBEsol": 0.1}, "bond_Å": {"r²SCAN+rVV10": 2.392, "rev-vdW-DF2": 2.398, "PBEsol": 2.386}, "force_constant_eV_per_Å2": 7.0}], "strongest_left_out_for_their_coupling": ["torsion of OH on Si", "skeletal bend at Mo on two Cl, N and two O", "Mo–O stretch of O on Mo and Si"]}, "difference_spectrum": {"about": "r²SCAN+rVV10's harmonic spectrum of the moving groups alone, after the step less before, for a field along the normal, with Gaussian lines 20 cm⁻¹ wide at half height. These are its largest peaks above 1130 cm⁻¹ that come from the bands given, each as the km/mol of one line of the same height. A band that only shifts makes a loss beside a gain, though one of the two can be too low or too weak to be listed. Gases aren't included. Nor are any groups that were held, whose intensities can change by as much or more, as an adsorbate screens or turns them.", "peaks": [{"per_cm": 3789, "mostly": "O–H stretch of weakly hydrogen-bonded OH on Si"}, {"per_cm": 3751, "mostly": "O–H stretch of weakly hydrogen-bonded OH on Si"}, {"per_cm": 3729, "mostly": "O–H stretch of weakly hydrogen-bonded OH on Si"}, {"per_cm": 3702, "mostly": "O–H stretch of weakly hydrogen-bonded OH on Si"}, {"per_cm": 3677, "mostly": "O–H stretch of hydrogen-bonded OH on Si"}, {"per_cm": 3660, "mostly": "O–H stretch of weakly hydrogen-bonded OH on Si"}, {"per_cm": 3539, "gain": 24, "mostly": "free N–H stretch of hydrogen-bonded NH₂ on Mo"}, {"per_cm": 3461, "mostly": "O–H stretch of hydrogen-bonded OH on Si"}, {"per_cm": 3276, "gain": 75, "mostly": "N–H stretch of hydrogen-bonded NH₂ on Mo"}], "held_groups": "By PBEsol's forces in fields of ±0.1 V/Å, and with each bond as a local mode, the held bonds' stretches' summed normal intensity goes from 2 to 2 km/mol for 1 O–H."}, "run_times": ["r²SCAN+rVV10 relaxation in VASP, after a rough warm-up in PBEsol, 2 runs (116 to 118 atoms): 1,154 to 1,265 s each on 32 vCPUs (AMD EPYC).", "r²SCAN+rVV10 force constants and dipole derivatives by finite differences in VASP, after a rough warm-up in PBEsol, 26 runs (116 to 118 atoms): 1,071 to 8,434 s each on 32 vCPUs (AMD EPYC, Intel Xeon).", "rev-vdW-DF2 relaxation in VASP, after a rough warm-up in PBEsol, 2 runs (116 to 118 atoms): 2,046 to 4,045 s each on 16 vCPUs (AMD EPYC).", "rev-vdW-DF2 force constants and dipole derivatives by finite differences in VASP, after a rough warm-up in PBEsol, 22 runs (116 to 118 atoms): 1,190 to 7,951 s each on 16 vCPUs (AMD EPYC, Intel Xeon).", "PBEsol relaxation in VASP, after a rough warm-up in PBEsol, 2 runs (116 to 118 atoms): 1,412 to 2,372 s each on 16 vCPUs (AMD EPYC).", "PBEsol force constants and dipole derivatives by finite differences in VASP, after a rough warm-up in PBEsol, 22 runs (116 to 118 atoms): 341 to 4,267 s each on 16 vCPUs (AMD EPYC, Intel Xeon).", "PBEsol Born charges by perturbation theory in VASP, after a rough warm-up in PBEsol, 2 runs (116 to 118 atoms): 3,763 to 5,821 s each on 16 vCPUs (AMD EPYC).", "PBEsol forces in two fields along the normal in VASP, after a rough warm-up in PBEsol, 2 runs (116 to 118 atoms): 414 to 540 s each on 16 vCPUs (AMD EPYC)."]}